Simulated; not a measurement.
{"formula": "HgCd3Te4", "space_group": "P-43m", "property": "point defect", "of": {"defect": "interstitial H"}, "method": {"name": "HSE06 supercell at one k-point, with the atoms held where r²SCAN+rVV10 left them after a search in PBEsol, and corrected for its size", "program": "VASP 6.6.1, with our DFT code for the band gap and the permittivities, and pydefect 0.10.1 for the correction", "known_error": "Hydrogen's levels were 0.09 eV from measured ones on average in eight semiconductors."}, "notes": ["Charges from +1 to −1 were calculated, in a supercell of 48 atoms whose images lie 11.3 Å apart. There, at one mean-value k-point, away from Γ, VASP relaxed ten defect structures with PBEsol, and then, with r²SCAN+rVV10, the best at each charge that the defect held. A relaxation stops, often at its first step in the second functional, once it is predicted to gain under 4 meV more in the first or 8 meV in the second, and that gain is counted. One that runs out of steps may have up to 50 meV left. The size correction (after Kumagai and Oba) uses a static permittivity of 13.2.", "Only its likeliest places were calculated, so a lower one may have been missed. Only the nearest neighbours are listed, so longer bonds may be left out.", "A shallow level's depth isn't the hybrid's own, since the model takes its mass and permittivity from the study in r²SCAN.", "The remaining notes are on the crystal's structure and ground state.", "The ground state's two gaps alone don't show whether spin–orbit coupling has inverted the bands.", "Without spin–orbit coupling, a narrow gap in r²SCAN+rVV10 of a compound of Sb, Te, Hg or Tl can be too wide as well as too narrow.", "With spin–orbit coupling a gap in r²SCAN+rVV10 is usually too narrow, unless the bands are inverted, so it needn't be nearer the real one than the gap without."], "caution": "Some of these results are doubtful; see the notes after them.", "structure": {"cell": {"a": 6.519}, "sites": [["Hg", "1a", 0, 0, 0], ["Cd", "3c", 0, 0.5, 0.5], ["Te", "4e", 0.2506, 0.2506, 0.2506]], "relaxed_in": "r²SCAN+rVV10", "starting_structure": "an ordered model of a disordered alloy, made by putting other elements into a structure from the Materials Project or the Crystallography Open Database and relaxing it with the learned potential PET-OMat"}, "values": {"host_band_gap_eV": 1.12, "stable_charges": [1, 0], "transition_levels": [{"charges": "+1/0", "above_valence_band_eV": 1.12, "below_conduction_band_eV": 0.0, "kind": "shallow donor"}]}, "ground_state": {"method": "r²SCAN+rVV10", "program": "our DFT code", "energy_above_hull_meV_per_atom": 4, "magnetic_order": "none"}, "notes_on_the_results": {"notes": ["VASP then ran HSE06 on three of the defect's structures and on the perfect cell, with the atoms held. Those are the states that were stable in r²SCAN or might become so, and the hybrid hasn't tested any other charge. The valence-band top is the perfect cell's highest level, moved by r²SCAN's step from its k-point to the true top, and the gap of 1.1 eV is HSE06's by our DFT code. These values leave out spin–orbit coupling, which narrows the ground state's gap by 0.26 eV.", "As the Fermi level rises through the gap, the defect's charge goes from +1 to 0. (+1/0) is shallow: no deeper state of its electron was found, and a hydrogen-like model with a calculated band mass of 0.085 free-electron masses binds it by under 0.01 eV. No negative state was found to be stable in the gap (though the crossing (+1/−1) lies only 0.14 eV inside the conduction band).", "Counting from the valence-band top, the study from r²SCAN+rVV10's energies, in the same gap, has (+1/−1) at 1.08 eV.", "At a charge of +1, it has 1 Te at 1.68 Å.", "Another form of this crystal is 1 meV per atom lower, so this one may be unstable to a distortion that this supercell can't hold."]}, "run_times": {"this_property": ["Our DFT code, r²SCAN single point, 2 runs (8 atoms): 6 s (32 k-points) and 10 s (128 k-points) on 4 vCPUs (AMD EPYC).", "Our DFT code, r²SCAN single point with band energies, 3 runs (8 atoms, 5×5×5 k-mesh): from 9 s (bands at 2 k-points) to 16 s (bands at 36 k-points) on 4 vCPUs (AMD EPYC), summing to 35 s.", "Our DFT code, HSE06 single point (8 atoms, 54 k-points): 28 s on 16 vCPUs (AMD EPYC).", "Our DFT code, r²SCAN DFPT Γ-point phonons, permittivity and Born charges with their ground state (8 atoms, 128 k-points, 128-point k-mesh for the density and further k-points of its own for the field's response): 70 s on 16 vCPUs (AMD EPYC).", "pydefect, finite-size charge corrections, 17 runs: 2 to 4 s each on 4 vCPUs (AMD EPYC), summing to 46 s.", "Its runs, timed or not, include those on the perfect crystal, and the semilocal search for the defect's structures."]}}